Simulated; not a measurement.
{"formula": "Ag(O2)F", "space_group": "C222_1", "property": "spontaneous polarisation and its reversal", "method": {"name": "the symmetry of the structure as r²SCAN relaxed it, within 0.03 Å", "program": "dft", "known_error": "A shallow polar well can be lost in this method, as that of SbSI, a real ferroelectric, was in our tests."}, "notes": ["The remaining notes are on the crystal's structure and ground state.", "Where the moments lie on non-metals, the gap in r²SCAN can be far narrower than a hybrid functional's.", "r²SCAN can choose the wrong magnetic order, or give one to a crystal that really has none."], "caution": "The crystal's structure or ground state is in some doubt; see the notes after the results.", "structure": {"cell": {"a": 4.325, "b": 12.856, "c": 4.155}, "sites": [["Ag", "4b", 0, 0.1715, 0.25], ["O", "8c", 0.242, 0.0458, 0.546], ["F", "4b", 0, 0.7463, 0.25]], "relaxed_in": "r²SCAN", "starting_structure": "a calculated one from the Open Quantum Materials Database"}, "values": {"spontaneous_polarisation_μC_per_cm2": 0}, "ground_state": {"method": "r²SCAN", "program": "dft", "energy_above_hull_meV_per_atom": 69, "magnetic_order": "antiferromagnetic"}, "notes_on_the_results": {"notes": ["The polar starting structure relaxes into one that isn't polar, and so has nothing to reverse.", "The remaining notes are on the crystal's structure and ground state.", "The crystal's relaxation began in space group P2_1 with 8 atoms in the primitive cell, and ended within 0.03 Å of the higher symmetry of space group C222_1.", "Only estimates put some other structures of this formula higher, so one may still be lower. They rest partly on a stored DFT result in the DFT code's r²SCAN+D3, shifted by a fit to the scale of the DFT code's r²SCAN, and partly on a structure that a learned potential relaxed, and DFT didn't."]}}